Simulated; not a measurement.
{"formula": "ZnGa4Al2", "space_group": "P2_1/m", "property": "optical response and colour of a metal", "method": {"name": "r²SCAN", "program": "dft", "known_error": "In our tests on 21 metals, its reflectance near 633 nm missed the measured one by 4 percentage points in the median, but by 19 to 28 in copper, TiN and AuAl₂, and in an earlier test by 38 in VN."}, "notes": ["The spectrum is that of independent particles, without local fields or spin–orbit coupling. The free electrons' damping isn't calculated, but taken as 0.1 eV. The transitions between bands are smeared by 0.1 eV, and their lifetimes, which would smooth peaks and dips, are left out.", "A reflectance is a flat surface's at normal incidence, and the colour is that of its mirror reflection in daylight. They and ε are means over polarisations. The film is free-standing and has that mean ε, and the sunlight is AM1.5G. The sphere is far smaller than the wavelength, and a value for a range is a mean over photon energy.", "The lowest plasmon is taken as the first energy at which ε₁ rises through zero with an ε₂ under 2, or under 5 if that zero is sharp. The strongest peak of energy loss can lie far higher. Over 8 eV ε₁ often grazes zero, so the plasmon can be many eV wide, and another zero could have counted. Its energy hasn't been tested against measurement."], "caution": "The crystal's structure or ground state is in some doubt; see the notes after the results.", "structure": {"cell": {"a": 6.456, "b": 5.085, "c": 7.706, "beta": 103.6}, "sites": [["Zn", "2e", 0.1673, 0.25, 0.1941], ["Ga", "2e", 0.1062, 0.25, 0.8578], ["Ga", "2e", 0.1261, 0.25, 0.5083], ["Ga", "4f", 0.4441, -0.0028, 0.7449], ["Al", "2e", 0.7466, 0.25, 0.5946], ["Al", "2e", 0.7474, 0.25, 0.0041]], "relaxed_in": "r²SCAN", "starting_structure": "a calculated one from the Alexandria database"}, "values": {"unscreened_plasma_energy_of_free_electrons_eV": 6.92, "least_unscreened_plasma_energy_over_polarisations_eV": 5.48, "polarisation_of_plasmon_and_onset": "in the direction in which the crystal conducts best", "lowest_plasmon_eV": 14.04, "interband_onset_eV": null, "reflectance_percent": {"450 nm": 86, "550 nm": 86, "633 nm": 86, "650 nm": 86}, "permittivity_at_633_nm": {"ε1": -47, "ε2": 32}, "interband_ε2": {"0.5 eV": 248, "0.75 eV": 165, "1 eV": 109, "1.25 eV": 77, "1.5 eV": 59, "2 eV": 29, "3 eV": 9.5, "5 eV": 2.0}, "plasmonic_quality_−ε1/ε2_at_633_nm": 1.5, "colour_CIELAB": {"L*": 94, "a*": 0, "b*": 0, "C*": 0}, "sunlight_absorbed_by_an_opaque_piece_percent": 14, "daylight_through_a_10_nm_film_percent": 8, "width_of_hyperbolic_range_eV": 0.0, "absorption_of_a_small_sphere_in_water_um2_per_um3": {"400 to 700 nm": 3.9, "700 to 1350 nm": 1.1}, "mean_interband_ε2_from_800_to_2500_nm": 122}, "ground_state": {"method": "r²SCAN", "program": "dft", "energy_above_hull_meV_per_atom": 121, "magnetic_order": "none"}, "notes_on_the_results": {"notes": ["The free electrons' plasma energy is 6.92 eV (8.1 along b, 6.9 at 31° from c and 5.5 at 45° from a). The plasmon is given for light polarised in the direction in which the crystal conducts best. With the transitions between bands, the lowest plasmon lies at 14.04 eV, where that polarisation's ε₁ rises through zero and ε₂, with the free electrons' part, is 0.13.", "For light polarised in the direction in which the crystal conducts best, the ε₂ of the transitions between bands is already over 1 at 0.3 eV, the lowest energy that is looked at, so no onset is given. A clear window, in which it stays under 1 just above the plasmon, is looked for only where the plasmon lies under 5 eV.", "At 633 nm, depending on the polarisation, the reflectance runs from 83 to 90%, a contrast of 7 points.", "The absorption of a small sphere of it in water has no strong, clear peak between 0.5 and 5 eV, but rises to 38 μm² per μm³ by 5 eV. The sphere's plasmon needs ε₁ near −3.5 and a small ε₂.", "The remaining notes are on the crystal's structure and ground state.", "The crystal's relaxation moved far from the starting structure."]}, "run_times": {"this_property": ["r²SCAN single point with independent-particle optics (14 atoms, 240 k-points, 120-point k-mesh for the optics, 146 bands, k·p interpolation between the k-points): 50 s on 16 vCPUs (AMD EPYC)."]}}